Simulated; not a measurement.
{"series": "MoO2(CH3)Cl* + H* → MoO2Cl* + CH4*, on the clean faces of conductors", "what_changes": "the face", "about": "These values are gathered from the members' own records, and the series may have further members that aren't given here. A pair of members is compared in the methods that have both. The methods disagree on it if two put it in opposite orders, each by more than any stated margin, and it's otherwise too close to tell if one is within that margin. Signs are counted likewise. A percentage is null where the mean size is within the margin. Agreement between methods doesn't show that they're right.", "quantities": [{"quantity": "the reaction's energy, in eV", "methods_and_checks": ["Plane-wave PAW DFT. rev-vdW-DF2 made the structures and vibrations, from starts that learned potentials proposed, and r²SCAN+rVV10, optB88-vdW and RPBE are single points on those structures. optB88-vdW is close kin to rev-vdW-DF2, so their agreement shows little, and RPBE has no dispersion, so it binds large fragments too weakly. A star marks what is adsorbed. Each fragment is alone in its cell on a clean face, where a film that grows is crowded and rough. Energies are electronic, with no zero-point energy unless they say so. Against 9 binding energies of H, O and small molecules on Ru, Rh and Ir, derived from measurements, the mean absolute error was 0.33 eV (29% of the mean size) in rev-vdW-DF2, 0.49 (43%) in r²SCAN+rVV10, 0.33 (29%) in optB88-vdW and 0.29 (25%) in RPBE. In rev-vdW-DF2, all of them were too strong. RPBE's error is mostly that of NH₃ and two alkanes, which it binds too weakly or not at all. In rev-vdW-DF2, 7 differences between them of over 0.2 eV (0.61 on average) were 25% off, and 100% had the right sign. So rev-vdW-DF2 missed our pass mark (0.2 eV and 25%, with differences under 50% off and 85% right in sign). Trends between faces are barely tested. No measured case had a halogen, a precursor or a large ligand, or was on Mo or a compound. In all 26 whole reactions that were checked against tabulated enthalpies (of metal halides, carbonyls and RuO₄), all four methods put the way from the gaseous precursor to the film too far uphill, by a mean 1.6 to 1.9 eV a molecule (47% to 57% of the mean size). Their spread doesn't show this error, and how it's shared among the steps is unknown."], "members": [{"member": "Mo(110)", "rev-vdW-DF2": 0.41, "r²SCAN+rVV10": 0.55, "optB88-vdW": 0.27, "RPBE": -0.12}, {"member": "Mo(111)", "rev-vdW-DF2": 0.03, "r²SCAN+rVV10": 0.11, "optB88-vdW": -0.04, "RPBE": -0.33}, {"member": "Mo(321)", "rev-vdW-DF2": 0.25, "r²SCAN+rVV10": 0.43, "optB88-vdW": 0.17, "RPBE": -0.02}], "agreement": {"margin": 0.05, "all methods but RPBE": {"on_each_member's_sign": {"agree": 2, "disagree": 0, "too_close_to_tell": 1}, "on_each_pair's_order": {"agree": 3, "disagree": 0}}, "all methods": {"on_each_member's_sign": {"agree": 0, "disagree": 2, "too_close_to_tell": 1}, "on_each_pair's_order": {"agree": 2, "disagree": 1}}, "r²SCAN+rVV10 against rev-vdW-DF2": {"on_each_member's_sign": {"agree": 2, "disagree": 0, "too_close_to_tell": 1}, "on_each_pair's_order": {"agree": 3, "disagree": 0}, "mean_difference": 0.133, "mean_absolute_difference_as_percent_of_the_mean_size": 58.0, "mean_absolute_difference_in_changes_between_members_as_percent_of_their_mean_size": 26.3}, "optB88-vdW against rev-vdW-DF2": {"on_each_member's_sign": {"agree": 2, "disagree": 0, "too_close_to_tell": 1}, "on_each_pair's_order": {"agree": 3, "disagree": 0}, "mean_difference": -0.0967, "mean_absolute_difference_as_percent_of_the_mean_size": 42.0, "mean_absolute_difference_in_changes_between_members_as_percent_of_their_mean_size": 18.4}, "RPBE against rev-vdW-DF2": {"on_each_member's_sign": {"agree": 0, "disagree": 1, "too_close_to_tell": 2}, "on_each_pair's_order": {"agree": 2, "disagree": 1}, "mean_difference": -0.387, "mean_absolute_difference_as_percent_of_the_mean_size": 168.1, "mean_absolute_difference_in_changes_between_members_as_percent_of_their_mean_size": 68.4}}}, {"quantity": "the barrier, as the rise from the reactants to the highest of them, the top and the products, in eV", "methods_and_checks": ["Plane-wave PAW DFT. rev-vdW-DF2 made the structures and vibrations, from starts that learned potentials proposed, and r²SCAN+rVV10, optB88-vdW and RPBE are single points on those structures. optB88-vdW is close kin to rev-vdW-DF2, so their agreement shows little, and RPBE has no dispersion, so it binds large fragments too weakly. A star marks what is adsorbed. Each fragment is alone in its cell on a clean face, where a film that grows is crowded and rough. Energies are electronic, with no zero-point energy unless they say so. Against 15 barriers of small molecules on Ru, Rh, Ir and NiAl, derived from measurements (three are those of functionals that match molecular beams, one of them RPBE), the mean absolute error was 0.41 eV (46% of the mean size) in rev-vdW-DF2, 0.50 (55%) in r²SCAN+rVV10, 0.35 (39%) in optB88-vdW and 0.16 (18%) in RPBE. On average rev-vdW-DF2 put the 7 from the gas 0.56 eV (77%) too low, the 5 splittings on the surface 0.29 eV (31%) too low and the 3 recombinations 0.28 eV (22%) too high. In rev-vdW-DF2, 29 differences between them of over 0.2 eV (0.87 on average) were 58% off, and 86% had the right sign. So rev-vdW-DF2 missed our pass mark (0.2 eV and 25%, with differences under 50% off and 85% right in sign). RPBE met it. Trends between faces are barely tested. No measured case had a halogen, a precursor or a large ligand, or was on Mo or a silicide. In all 26 whole reactions that were checked against tabulated enthalpies (of metal halides, carbonyls and RuO₄), all four methods put the way from the gaseous precursor to the film too far uphill, by a mean 1.6 to 1.9 eV a molecule (47% to 57% of the mean size). Their spread doesn't show this error, and how it's shared among the steps is unknown."], "members": [{"member": "Mo(110)", "rev-vdW-DF2": 0.97, "r²SCAN+rVV10": 1.14, "optB88-vdW": 0.92, "RPBE": 0.77}, {"member": "Mo(111)", "rev-vdW-DF2": 0.89, "r²SCAN+rVV10": 1.01, "optB88-vdW": 0.87, "RPBE": 0.72}, {"member": "Mo(321)", "rev-vdW-DF2": 1.26, "r²SCAN+rVV10": 1.4, "optB88-vdW": 1.29, "RPBE": 1.22}], "agreement": {"margin": 0.05, "all methods but RPBE": {"on_each_member's_sign": {"agree": 3, "disagree": 0}, "on_each_pair's_order": {"agree": 2, "disagree": 0, "too_close_to_tell": 1}}, "all methods": {"on_each_member's_sign": {"agree": 3, "disagree": 0}, "on_each_pair's_order": {"agree": 2, "disagree": 0, "too_close_to_tell": 1}}, "r²SCAN+rVV10 against rev-vdW-DF2": {"on_each_member's_sign": {"agree": 3, "disagree": 0}, "on_each_pair's_order": {"agree": 3, "disagree": 0}, "mean_difference": 0.143, "mean_absolute_difference_as_percent_of_the_mean_size": 13.8, "mean_absolute_difference_in_changes_between_members_as_percent_of_their_mean_size": 13.5}, "optB88-vdW against rev-vdW-DF2": {"on_each_member's_sign": {"agree": 3, "disagree": 0}, "on_each_pair's_order": {"agree": 2, "disagree": 0, "too_close_to_tell": 1}, "mean_difference": -0.0133, "mean_absolute_difference_as_percent_of_the_mean_size": 3.2, "mean_absolute_difference_in_changes_between_members_as_percent_of_their_mean_size": 21.6}, "RPBE against rev-vdW-DF2": {"on_each_member's_sign": {"agree": 3, "disagree": 0}, "on_each_pair's_order": {"agree": 2, "disagree": 0, "too_close_to_tell": 1}, "mean_difference": -0.137, "mean_absolute_difference_as_percent_of_the_mean_size": 13.1, "mean_absolute_difference_in_changes_between_members_as_percent_of_their_mean_size": 43.2}}}]}